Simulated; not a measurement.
{"formula": "SrGa2Ge2O8", "space_group": "P2_1/c", "property": "point defect", "of": {"defect": "N on O's site", "site": ["O", "4e", 0.2614, 0.6348, 0.0022]}, "method": {"name": "HSE06 supercell at one k-point, with the atoms held where r²SCAN left them after a search in PBEsol, and corrected for its size", "program": "VASP 6.6.1, with our DFT code for the band gap and the permittivities, and pydefect 0.10.1 for the correction", "known_error": "Only two deep acceptors' levels were checked, which were 0.06 and 0.13 eV deeper than measured."}, "notes": ["The remaining notes are on the crystal's structure and ground state.", "The gap in r²SCAN is typically 20 to 30% too narrow, by our tests."], "caution": "Some of these results are doubtful; see the notes after them.", "structure": {"cell": {"a": 8.592, "b": 9.694, "c": 9.214, "beta": 90.51}, "sites": [["Sr", "4e", 0.2499, 0.0869, 0.1152], ["Ga", "4e", 0.069, 0.6934, 0.0532], ["Ga", "4e", 0.4329, 0.0762, 0.7348], ["Ge", "4e", 0.0618, 0.0799, 0.7428], ["Ge", "4e", 0.4411, 0.6986, 0.0575], ["O", "4e", 0.0166, 0.0789, 0.3089], ["O", "4e", 0.0666, 0.6271, 0.6183], ["O", "4e", 0.0697, 0.1976, 0.6001], ["O", "4e", 0.2448, 0.075, 0.8292], ["O", "4e", 0.2614, 0.6348, 0.0022], ["O", "4e", 0.4243, 0.1981, 0.5843], ["O", "4e", 0.433, 0.6296, 0.6174], ["O", "4e", 0.4809, 0.0917, 0.3055]], "relaxed_in": "r²SCAN", "starting_structure": "a measured one from the Crystallography Open Database"}, "values": {"host_band_gap_eV": 5.15, "stable_charges": [3, 2, 0, -1], "further_charges_may_be_stable": true, "transition_levels": [{"charges": "+3/+2", "above_valence_band_eV": 1.11, "below_conduction_band_eV": 4.04}, {"charges": "+2/0", "above_valence_band_eV": 1.35, "below_conduction_band_eV": 3.8}, {"charges": "0/-1", "above_valence_band_eV": 3.06, "below_conduction_band_eV": 2.08}]}, "ground_state": {"method": "r²SCAN", "program": "our DFT code", "energy_above_hull_meV_per_atom": 0, "magnetic_order": "none"}, "notes_on_the_results": {"notes": ["Charges from +3 to −1 were calculated, in a supercell of 104 atoms whose images lie 12.5 Å apart. There, at one mean-value k-point, away from Γ, VASP relaxed 23 defect structures with PBEsol, and then, with r²SCAN, the best at each charge that the defect held. A relaxation stops, often at its first step in the second functional, once it is predicted to gain under 4 meV more in the first or 8 meV in the second, and that gain is counted. One that runs out of steps may have up to 50 meV left. The size correction (after Kumagai and Oba) uses a static permittivity of 7.0 to 7.6 by axis. Of three sites it is on the one that is lowest at a charge of −1, by 0.23 and 0.38 eV in PBEsol. Its other charges were started only there, and on another site its levels may differ. Of the eight sites that O has, only three were calculated.", "VASP then ran HSE06 on five of the defect's structures and on the perfect cell, with the atoms held. Those are the states that were stable in r²SCAN or might become so, and the hybrid hasn't tested any other charge. The valence-band top is the perfect cell's highest level, moved by r²SCAN's step from its k-point to the true top, and the gap of 5.1 eV is HSE06's by our DFT code.", "As the Fermi level rises through the gap, the defect's charge goes from +3 to +2, then 0, then −1. (+3/+2) lies 1.11 eV above the valence-band top and 4.04 eV below the conduction-band bottom. (+2/0) lies 1.35 eV above the valence-band top and 3.80 eV below the conduction-band bottom. It takes more than one electron at once, but there the charge +1 lies 0.04 eV higher, so near that a negative U isn't shown. (0/−1) lies 3.06 eV above the valence-band top and 2.08 eV below the conduction-band bottom.", "Counting from the valence-band top, the study from r²SCAN's energies, in the same gap, has (+3/+2) at 0.98 eV; (+2/+1) at 1.23 eV; (+1/0) at 1.28 eV; (0/−1) at 3.01 eV.", "At a charge of −1, it has 1 Ge at 1.79 Å and 1 Ga at 1.84 Å, where O had 1 Ge at 1.74 Å and 1 Ga at 1.81 Å, and lies 0.7 Å off the site. At a charge of 0, with one unpaired electron and 86% of the atoms' spin on one N, it has 1 Ge at 1.84 Å and 1 Ga at 1.89 Å, where O had 1 Ge at 1.74 Å and 1 Ga at 1.81 Å, and lies 0.4 Å off the site. At a charge of +2, with one unpaired electron and 93% of the atoms' spin on one N and one O, it has 1 O at 1.33 Å and 1 Ga at 1.99 Å, where O had 1 Ge at 1.74 Å and 1 Ga at 1.81 Å (of which 1 Ge is now 1.97 Å away), and lies 0.4 Å off the site, and one Ge atom has moved 1.5 Å off its site. At a charge of +3, it has 1 O at 1.21 Å, where O had 1 Ge at 1.74 Å and 1 Ga at 1.81 Å (of which 1 Ga is now 2.05 Å away and 1 Ge is now 2.00 Å away), and lies 0.3 Å off the site, and one O atom has moved 2.3 Å towards the defect's site.", "At a charge of +3, HSE06 leaves a force of 1.1 eV/Å, net of any in the perfect cell, on an atom, so that state might gain up to some tenths of an eV by relaxing.", "No charge more positive than +3 was calculated, though it may reach one, so a level may be missing. Only the nearest neighbours are listed, so longer bonds may be left out.", "In the study in r²SCAN, the last hole at a charge of +3 is bound hardly more deeply, if at all, than one that traps itself in the perfect crystal, which gains 0.90 eV with its self-interaction avoided. So it may belong or pass to the host, and that charge may not be stable. HSE06 often makes so wide a gap too narrow, by a few tenths of an eV or, in the widest, by over 2 eV, so levels may lie further from one edge or both than is given, and one just inside the true gap may be missed."]}, "run_times": {"this_property": ["Our DFT code, r²SCAN single point (52 atoms, 16 k-points): 18 s on 16 vCPUs (AMD EPYC).", "Our DFT code, HSE06 single point (52 atoms, 8 k-points): 2.4 min on 32 vCPUs (AMD EPYC).", "Our DFT code, r²SCAN single point with band energies (52 atoms, 36 k-points, bands at 4 k-points): 25 s on 16 vCPUs (AMD EPYC).", "Our DFT code, r²SCAN DFPT Γ-point phonons, permittivity and Born charges with their ground state (52 atoms, 16 k-points, further k-points of its own for the field's response): 5.2 min on 16 vCPUs (AMD EPYC).", "pydefect, finite-size charge corrections, 29 runs: 1 to 3 s each on 4 vCPUs (AMD EPYC), summing to 64 s.", "Its runs, timed or not, include those on the perfect crystal, and the semilocal search for the defect's structures."]}}